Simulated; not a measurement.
{"formula": "Mo3B2", "space_group": "P4/mbm", "property": "surface energy and work function", "of": {"face": "(1 1 0)", "terminations": ["half a plane of B, with Mo at 0.51 Å beneath it as cut", "half a plane of B, with Mo2B2 at 0.95 Å beneath it as cut"]}, "method": {"name": "r²SCAN on a slab", "program": "dft", "known_error": "In our r²SCAN tests, work functions were 0.2 eV too low on average and up to 0.7 (37 faces of 16 crystals), and five elements' mean surface energies within 21% of measurement; compounds' are untested."}, "notes": ["The surface stress is rough: in our test on one face of a metal, it went from 0.8 to 1.9 N/m with the mesh and the thickness.", "The cut leaves half of one plane on each side, and a face that ends in a whole plane can have very different values.", "The cut breaks 37.4 Mo–B (2.35 to 2.43 Å), 33.7 Mo–Mo (2.72 to 3.14 Å) and 1.9 B–B (1.91 Å) bonds per nm², for the two new faces together.", "The slab's two sides differ, so its energy and stress are their means, and any pair of numbers is in the order of the terminations.", "The slab is bare and stoichiometric. A learned potential (PET-OMat) chose its cut and starting positions, from which r²SCAN relaxed it, with its middle held. A reconstruction may have been missed, and no other thickness was tried."], "structure": {"cell": {"a": 6.01, "c": 3.145}, "sites": [["Mo", "2a", 0, 0, 0], ["Mo", "4h", 0.1729, 0.6729, 0.5], ["B", "4g", 0.3877, 0.8877, 0]], "relaxed_in": "r²SCAN", "starting_structure": "a calculated one from the Materials Project", "slab": {"atoms": 60, "thickness_A": 12.7, "surface_cell": {"a": 6.29, "b": 8.5, "gamma": 90.0}}}, "values": {"mean_surface_energy_J_per_m2": 3.17, "work_function_eV": [4.84, 5.04], "mean_tensile_surface_stress_averaged_over_directions_N_per_m": 3.8, "outer_atoms_move_out_from_slab_middle_A": [{"B": -0.34}, {"B": -0.25}]}, "ground_state": {"method": "r²SCAN", "program": "dft", "energy_above_hull_meV_per_atom": 21, "magnetic_order": "none"}, "notes_on_the_results": {"notes": ["Another cut of this face gives 3.2 J/m², as the mean of its two sides."]}, "run_times": {"this_property": ["The learned potential PET-OMat, first guess at the structure, which DFT may not use (10 atoms): 9 s on 4 vCPUs (Intel Xeon).", "The learned potential PET-OMat, screening and relaxations of candidate slabs, 3 runs (at most 112 atoms): from 41 s (1 face) to 2.4 min (11 faces) on 16 vCPUs, summing to 3.8 min.", "r²SCAN relaxation in a fixed cell, 4 runs (cell with vacuum): from 1.9 min (30 atoms, 72 k-points, 5 steps) to 7.7 min (60 atoms, 30 k-points, 6 steps) on 16 vCPUs (AMD EPYC), summing to 16 min.", "r²SCAN single point, 8 runs: from 7 s (10 atoms, 1,782 k-points) to 2.8 min (60 atoms, 63 k-points, cell with vacuum) on 16 vCPUs, summing to 5.7 min.", "Together these used 6.9 vCPU-hours.", "These runs were for 4 cuts of its faces together."]}}